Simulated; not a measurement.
{"material": "amorphous SiO₂/largely crystalline HfO₂ with an oxide layer of 75% Ba and 25% Ca", "family": "dipole layers between amorphous silica and largely crystalline hafnia", "design": {"dopant": "Ca", "codopant": "Ba", "share": 75}, "added_cations_1e14_per_cm2": {"Ba": 5.44, "Ca": 1.81}, "method": "Learned potentials made this structure. NEP89 quenched the two films, and PET-MAD relaxed them, and then, with every mass set to 25 u, melted the middle of the stack at 5000 K, held it at 3200 K for 4.5 ps, cooled it to 1400 K in 9 ps and then to 100 K, and relaxed it. r²SCAN at 500 eV (PAW, Γ point, dipole correction) then relaxed it for up to 12 steps, towards 0.12 eV/Å. Atoms tagged 0 stayed where the potentials put them, and those tagged 2 moved as one body. The undoped stacks' and crystalline oxides' values were calculated beforehand in the DFT code, with the same PAW files. A threshold shift is the vacuum step of a blank, which is the same stack with a layer of HfO₂, less this stack's.", "check_against_measurements": "This method missed its check: for six elements, differences between mean shifts were 0.32 V off, where 0.25 was allowed and predicting no change gives 0.44. That supports a large change's direction, and not its size. The other quantities are unchecked. No measured shift was compared for Ba. No measured shift was compared for Ca.", "limits": "There is no silicon channel, gate metal or fixed charge, and the layer was put at the interface by hand. The potentials have no explicit long-range electrostatics. PET-MAD's energies favour large dipoles more than r²SCAN's do, so it probably exaggerates differences between layers. The slab's free faces can set its gap. The melt's height is fixed by an assumed volume for each oxide, which the added thickness mostly repeats.", "note": "This is one small glass. Its step scatters from glass to glass by 0.6 to 1.2 V, depending on the layer, so only the mean of many is a prediction. A state's shares are as the DFT code divides it among the atoms, and another division would give other shares.", "zero_of_the_shifts": "The blank only adds HfO₂ to HfO₂, which should shift nothing, yet its vacuum step lies 0.26 ± 0.05 V from that of the stack with no layer, for an unknown cause. So the zero of these shifts is unsure by about that much, and those from the blank were mostly more negative than the measured ones.", "threshold_shift_of_all_cells_V": {"mean": -1.33, "standard_error": 0.085, "cells": 128, "mean_from_the_stack_with_no_layer": -1.065}, "r2SCAN": {"vacuum_step_hafnia_less_silica_eV": 1.135, "slab_gap_eV": 2.646, "highest_filled_state_shares": {"O": 0.95, "Si": 0.0, "Hf": 0.04, "Ba": 0.0, "Ca": 0.0}, "lowest_empty_state_shares": {"O": 0.48, "Si": 0.04, "Hf": 0.05, "Ba": 0.4, "Ca": 0.02}, "threshold_shift_V": -2.142, "largest_force_left_eV_per_angstrom": 1.254, "dopants": {"Ba": {"effective_coordination_number": 4.49, "oxygen_bond_angstrom": 2.608, "share_of_its_oxygens_on_Si": 0.44, "share_of_its_oxygens_on_Hf": 0.61}, "Ca": {"effective_coordination_number": 5.6, "oxygen_bond_angstrom": 2.308, "share_of_its_oxygens_on_Si": 0.0, "share_of_its_oxygens_on_Hf": 1.0}}, "Si_O_Si_bridges": 45, "oxygens_on_one_Si": 6, "O_O_bonds": 0}, "structure_from_the_learned_potentials": {"cell_angstrom": [10.5, 10.5, 29.0], "elements": "O Si O Si O O O O O O Si O Si O O O O Si O Si O O O Si O O Si O O O O Si Si Si O O Si O Si O O O O O O O Si Si Si O Si O Si Si O Si O O O O Si O Si Si O O O O O O Si O O Hf O O Hf Hf Hf Hf O Hf O O Hf O Hf Hf Hf Hf O Hf O O O Hf O O Hf Hf O O O O O O O O O O O Hf Hf O O O O O Hf O Hf Hf O Hf Hf O O O Hf O O O O O O O Hf O O O O O O O O Ba Ca Ca O Ba O Ba O Ba O O Ba O O Ba", "tags": "0111001110100100101001000110011000001110001100011101000001111011111110112112122221121222211112211221122221221212112122212112111222211211111212111111111111111111", "positions_angstrom": [[3.092, 1.121, 7.368], [0.627, 9.616, 12.541], [5.407, 5.528, 9.541], [6.021, 9.794, 10.63], [2.183, 6.984, 5.577], [3.866, 6.94, 7.618], [1.635, 2.278, 9.308], [10.397, 8.161, 12.648], [2.805, 1.216, 11.347], [9.058, 6.115, 8.286], [2.886, 10.191, 10.695], [5.565, 9.463, 7.21], [1.804, 0.98, 8.334], [0.045, 6.889, 10.292], [3.583, 2.873, 5.554], [0.832, 9.074, 6.216], [9.304, 2.128, 9.958], [8.568, 6.41, 6.776], [2.048, 10.211, 9.317], [7.041, 9.083, 7.771], [3.903, 4.361, 7.851], [3.468, 10.445, 15.139], [1.005, 6.893, 7.889], [4.42, 4.039, 6.337], [9.868, 6.897, 5.886], [6.425, 9.085, 11.991], [6.484, 2.0, 11.936], [9.535, 0.22, 5.207], [8.294, 2.97, 7.837], [0.475, 2.356, 11.852], [4.365, 9.615, 10.509], [8.001, 0.454, 5.74], [0.483, 0.132, 5.942], [3.167, 1.306, 5.763], [6.786, 10.088, 5.002], [8.024, 4.979, 6.153], [2.833, 5.38, 11.548], [6.828, 5.901, 11.74], [7.87, 5.739, 13.016], [7.524, 7.674, 7.018], [7.779, 2.079, 5.562], [0.487, 0.898, 7.389], [6.839, 9.107, 9.383], [9.428, 5.78, 12.454], [7.997, 10.326, 7.269], [5.934, 3.531, 6.544], [3.774, 6.914, 5.973], [9.011, 3.537, 9.18], [1.813, 2.463, 10.883], [2.054, 9.315, 11.788], [7.532, 3.424, 6.485], [4.044, 5.606, 12.527], [3.947, 5.738, 8.724], [5.308, 9.598, 5.613], [4.627, 8.132, 5.262], [0.841, 7.464, 6.365], [4.285, 0.281, 5.195], [7.907, 4.437, 9.924], [6.296, 0.894, 10.727], [10.026, 0.016, 11.667], [9.557, 1.586, 11.444], [4.343, 5.45, 5.509], [0.021, 6.051, 8.917], [6.472, 4.828, 10.576], [10.462, 4.397, 9.173], [1.527, 6.085, 12.238], [2.541, 3.76, 11.45], [2.882, 5.869, 9.956], [6.014, 3.412, 11.252], [1.712, 0.873, 5.131], [0.084, 6.712, 11.889], [7.591, 7.04, 13.937], [3.772, 3.114, 21.991], [5.186, 0.011, 16.228], [5.301, 10.229, 18.153], [8.972, 8.36, 23.946], [1.264, 8.243, 18.472], [10.269, 3.109, 23.574], [2.358, 8.361, 22.473], [5.021, 3.109, 23.575], [6.493, 10.109, 22.183], [6.626, 1.406, 18.774], [10.399, 8.391, 19.984], [9.021, 6.608, 21.988], [9.232, 10.105, 19.822], [8.972, 1.362, 23.945], [10.269, 6.608, 23.573], [10.27, 10.108, 23.574], [7.606, 1.359, 22.47], [1.264, 1.462, 18.494], [2.514, 8.482, 20.26], [3.892, 2.954, 19.838], [2.76, 2.877, 18.214], [9.021, 10.108, 21.988], [3.723, 8.362, 23.949], [6.891, 4.846, 18.45], [1.116, 1.471, 16.219], [3.723, 4.866, 23.95], [2.357, 4.862, 22.474], [3.924, 6.761, 19.843], [7.43, 4.686, 16.535], [0.913, 4.859, 23.996], [3.723, 1.362, 23.948], [8.973, 4.861, 23.946], [1.244, 6.611, 22.185], [10.392, 4.865, 20.17], [9.023, 3.11, 21.987], [6.166, 8.358, 23.994], [0.109, 6.607, 18.218], [6.494, 3.109, 22.185], [7.933, 10.352, 18.303], [5.02, 10.108, 23.575], [1.678, 10.072, 16.075], [7.95, 8.394, 20.373], [6.165, 1.359, 23.996], [8.049, 6.6, 18.304], [1.244, 3.11, 22.186], [1.244, 10.111, 22.186], [7.607, 4.859, 22.47], [7.85, 1.34, 20.403], [2.356, 1.361, 22.474], [9.315, 6.623, 19.881], [1.05, 8.259, 16.289], [7.606, 8.36, 22.471], [3.916, 10.068, 19.795], [3.045, 4.833, 20.285], [5.098, 1.248, 20.127], [3.772, 10.11, 21.99], [5.02, 6.608, 23.574], [6.493, 6.609, 22.183], [3.772, 6.612, 21.99], [7.828, 4.835, 20.306], [5.494, 3.316, 18.691], [0.915, 8.36, 23.998], [0.226, 10.149, 18.091], [2.55, 1.282, 20.24], [9.366, 3.153, 19.917], [5.403, 6.144, 18.683], [10.39, 1.354, 20.038], [0.915, 1.359, 23.998], [2.73, 6.831, 18.284], [6.165, 4.858, 23.996], [5.028, 8.45, 20.067], [2.708, 10.091, 17.913], [0.075, 3.079, 18.162], [2.61, 2.018, 13.986], [6.634, 8.329, 18.58], [1.506, 4.858, 18.558], [0.826, 10.293, 13.974], [4.864, 7.788, 13.443], [6.192, 9.094, 15.464], [8.992, 2.443, 16.223], [8.178, 1.794, 12.29], [9.203, 6.595, 16.107], [6.322, 1.595, 16.409], [7.729, 4.34, 13.761], [8.018, 9.587, 13.75], [7.997, 2.944, 18.429], [5.682, 1.74, 13.29], [5.735, 3.831, 15.045]]}, "structure_after_r2SCAN": {"cell_angstrom": [10.5, 10.5, 29.0], "elements": "O Si O Si O O O O O O Si O Si O O O O Si O Si O O O Si O O Si O O O O Si Si Si O O Si O Si O O O O O O O Si Si Si O Si O Si Si O Si O O O O Si O Si Si O O O O O O Si O O Hf O O Hf Hf Hf Hf O Hf O O Hf O Hf Hf Hf Hf O Hf O O O Hf O O Hf Hf O O O O O O O O O O O Hf Hf O O O O O Hf O Hf Hf O Hf Hf O O O Hf O O O O O O O Hf O O O O O O O O Ba Ca Ca O Ba O Ba O Ba O O Ba O O Ba", "tags": "0111001110100100101001000110011000001110001100011101000001111011111110112112122221121222211112211221122221221212112122212112111222211211111212111111111111111111", "positions_angstrom": [[3.092, 1.121, 7.368], [0.514, 9.617, 12.406], [5.395, 5.456, 9.554], [6.088, 9.795, 10.645], [2.183, 6.984, 5.577], [3.866, 6.94, 7.618], [1.72, 2.251, 9.346], [10.424, 8.118, 12.548], [3.022, 1.186, 11.3], [9.058, 6.115, 8.286], [2.941, 10.16, 10.719], [5.565, 9.463, 7.21], [1.804, 0.98, 8.334], [0.031, 6.864, 10.273], [3.583, 2.873, 5.554], [0.832, 9.074, 6.216], [9.468, 2.112, 9.796], [8.568, 6.41, 6.776], [2.12, 10.205, 9.315], [7.041, 9.083, 7.771], [3.903, 4.361, 7.851], [2.375, 11.066, 15.197], [1.005, 6.893, 7.889], [4.42, 4.039, 6.337], [9.868, 6.897, 5.886], [6.596, 9.197, 12.01], [6.682, 1.914, 11.867], [9.535, 0.22, 5.207], [8.294, 2.97, 7.837], [0.592, 2.276, 11.809], [4.419, 9.516, 10.588], [8.001, 0.454, 5.74], [0.483, 0.132, 5.942], [3.167, 1.306, 5.763], [6.786, 10.088, 5.002], [8.024, 4.979, 6.153], [2.766, 5.36, 11.487], [6.757, 5.835, 11.75], [7.788, 5.834, 13.023], [7.524, 7.674, 7.018], [7.779, 2.079, 5.562], [0.487, 0.898, 7.389], [6.847, 9.082, 9.371], [9.32, 5.76, 12.422], [7.997, 10.326, 7.269], [5.934, 3.531, 6.544], [3.774, 6.914, 5.973], [9.057, 3.535, 9.15], [1.996, 2.385, 10.93], [2.063, 9.385, 11.864], [7.532, 3.424, 6.485], [3.979, 5.764, 12.408], [3.947, 5.738, 8.724], [5.308, 9.598, 5.613], [4.627, 8.132, 5.262], [0.841, 7.464, 6.365], [4.285, 0.281, 5.195], [7.929, 4.368, 9.948], [6.322, 0.914, 10.624], [10.147, -0.064, 11.259], [9.716, 1.508, 11.254], [4.343, 5.45, 5.509], [0.024, 6.046, 8.902], [6.478, 4.753, 10.579], [10.489, 4.403, 9.116], [1.387, 5.875, 12.202], [2.677, 3.719, 11.467], [2.829, 5.858, 9.907], [6.061, 3.357, 11.347], [1.712, 0.873, 5.131], [0.011, 6.66, 11.864], [7.473, 7.223, 13.78], [2.317, 3.441, 21.839], [4.227, 0.356, 15.926], [3.895, 10.637, 17.871], [7.517, 8.687, 23.793], [-0.196, 8.608, 18.417], [8.814, 3.436, 23.421], [0.903, 8.689, 22.32], [3.566, 3.437, 23.423], [5.038, 10.437, 22.031], [5.192, 1.779, 18.628], [8.947, 8.73, 19.913], [7.566, 6.936, 21.835], [7.798, 10.448, 19.691], [7.517, 1.689, 23.793], [8.814, 6.936, 23.421], [8.815, 10.436, 23.422], [6.151, 1.687, 22.318], [-0.202, 1.769, 18.432], [1.096, 8.8, 20.138], [2.45, 3.261, 19.686], [1.317, 3.169, 18.024], [7.566, 10.435, 21.836], [2.268, 8.69, 23.796], [5.395, 5.169, 18.156], [-0.306, 1.596, 16.025], [2.268, 5.193, 23.797], [0.902, 5.19, 22.322], [2.488, 7.093, 19.681], [5.718, 5.075, 16.187], [-0.542, 5.187, 23.843], [2.268, 1.69, 23.796], [7.518, 5.188, 23.794], [-0.211, 6.939, 22.032], [8.947, 5.184, 20.033], [7.568, 3.437, 21.835], [4.711, 8.686, 23.841], [-1.283, 6.949, 18.194], [5.039, 3.436, 22.032], [6.549, 10.764, 18.111], [3.565, 10.436, 23.422], [0.559, 10.319, 15.982], [6.494, 8.728, 20.17], [4.71, 1.686, 23.844], [6.634, 6.855, 18.103], [-0.211, 3.437, 22.034], [-0.211, 10.439, 22.033], [6.152, 5.187, 22.318], [6.381, 1.704, 20.228], [0.901, 1.688, 22.322], [7.842, 6.949, 19.753], [-0.53, 8.702, 16.169], [6.151, 8.687, 22.318], [2.519, 10.38, 19.644], [1.634, 5.151, 20.112], [3.661, 1.555, 19.962], [2.317, 10.438, 21.838], [3.565, 6.936, 23.421], [5.038, 6.936, 22.031], [2.318, 6.94, 21.837], [6.359, 5.165, 20.115], [4.059, 3.628, 18.579], [-0.54, 8.687, 23.845], [-1.193, 10.51, 18.091], [1.11, 1.606, 20.077], [7.876, 3.531, 19.766], [3.967, 6.477, 18.538], [8.927, 1.747, 19.941], [-0.54, 1.686, 23.845], [1.295, 7.183, 18.121], [4.71, 5.186, 23.843], [3.625, 8.788, 19.84], [1.282, 10.251, 17.866], [-1.349, 3.4, 17.973], [1.159, 2.772, 14.56], [5.229, 8.626, 18.349], [0.083, 5.188, 18.468], [0.245, 10.371, 13.775], [4.837, 7.924, 13.332], [5.346, 9.38, 15.289], [7.66, 2.554, 16.101], [8.37, 1.823, 12.089], [8.055, 6.359, 16.148], [5.127, 2.013, 16.16], [7.609, 4.57, 13.998], [7.794, 9.797, 14.115], [6.559, 3.334, 18.205], [6.162, 1.567, 13.334], [5.106, 3.849, 14.181]]}, "run_times": ["melt and quench of 2 cells with the learned potential PET-MAD, 64 runs (160 atoms): 2,040 to 4,809 s each on 4 vCPUs (AMD EPYC, Intel Xeon).", "r²SCAN relaxation, 128 runs (160 atoms): 93 to 1,182 s each on 16 vCPUs (AMD EPYC, Intel Xeon).", "HSE06 single point, 4 runs (160 atoms): 399 to 710 s each on 16 vCPUs (AMD EPYC, Intel Xeon)."]}